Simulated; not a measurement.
{"formula": "Sr3Ga2Si3", "space_group": "Cmcm", "property": "orbital make-up of the electronic states", "method": {"name": "r²SCAN, with Löwdin's projections of the states", "program": "our DFT code", "known_error": "In our tests on 61 crystals, our DFT code and VASP agreed within 0.05 eV on a centre and 1 point on a share nine times in ten, but another choice of orbitals often changes a share by 10 to 60% of itself, and typically moves a centre by 0.1 eV, or by 0.3 for an early metal's d and 0.7 for a metal's p."}, "notes": ["Our DFT code projects the states on free atoms' orbitals, made orthogonal by Löwdin's method, and our own script averages over energy, so counts and shares are approximate.", "A shell's centre is the mean energy of the middle 80% of its filled states, over all its element's atoms, and its marks are the means around their 10% and 90% points. Its count includes its share of the bonds, so a formally empty shell has one too.", "Energies are from the Fermi level, and states are counted down to −17 eV. A shell may have gaps between its marks, so its centre is a mean and needn't be a level. Weight in a distant band can pull a mark far out, and the centre too.", "Densities of states are of both spins, and are converged to about 5%, except beside narrow peaks and in dips. Those at the Fermi level are averaged over about 0.1 eV, so beside a steep edge they take in its tail.", "The rest of the states lies in shells that aren't named, such as most elements' outer s, or in no orbital, as between the atoms. Most metals' empty p shells aren't projected on, so their neighbours' counts and shares take in part of that weight.", "The empty d shell of Sr is projected on for the shares, and not for the counts.", "The d shell of Sr is wide enough to take in part of the neighbours' states, so its weight at the Fermi level can be too high."], "values": {"filled_shells": {"Ga 4s": {"electrons_per_atom": 1.2, "centre_eV": -7.21, "lower_mark_eV": -9.8, "upper_mark_eV": -3.2}, "Ga 4p": {"electrons_per_atom": 2.7, "centre_eV": -2.91, "lower_mark_eV": -7.9, "upper_mark_eV": -0.5}, "Si 3p": {"electrons_per_atom": 3.3, "centre_eV": -2.88, "lower_mark_eV": -6.7, "upper_mark_eV": -0.9}}, "states_at_the_fermi_level_per_eV_per_atom": 0.44, "mean_states_per_eV_per_atom_in_ranges_from_the_fermi_level": {"−1.5 to 0 eV": 0.37, "−0.3 to 0 eV": 0.43, "0 to 0.3 eV": 0.39, "0 to 1.5 eV": 0.43}, "shares_at_the_fermi_level_percent": {"Sr 4d": 39, "Si 3p": 31, "Ga 4p": 19, "Ga 4s": 3, "the rest": 9}, "states_at_the_fermi_level_per_eV_per_atom_of_its_element": {"Sr 4d": 0.47, "Ga 4s": 0.049, "Ga 4p": 0.33, "Si 3p": 0.36}}, "structure": {"cell": {"a": 4.265, "b": 11.764, "c": 15.948}, "sites": [["Sr", "4c", 0, 0.0297, 0.25], ["Sr", "8f", 0, 0.339, 0.0941], ["Ga", "8f", 0, 0.3715, 0.6178], ["Si", "4c", 0, 0.7456, 0.25], ["Si", "8f", 0, 0.0682, 0.053]], "relaxed_in": "r²SCAN", "starting_structure": "a calculated one from the Alexandria database"}, "ground_state": {"method": "r²SCAN", "program": "our DFT code", "energy_above_hull_meV_per_atom": 91, "magnetic_order": "none"}, "notes_on_the_results": {"notes": ["Within 1.5 eV of the Fermi level the density of states, per eV and atom and averaged over about 0.1 eV, is highest (0.58) at +0.60 eV. Within 1.5 eV of the Fermi level it is lowest (0.22) at −0.90 eV."]}, "run_times": {"this_property": ["Our DFT code, r²SCAN single point with density of states, 2 runs (16 atoms, 243 k-points, 1,280-point k-mesh for the density of states): 59 to 86 s each on 16 vCPUs.", "Of these, the runs added for the analysis of the shells (methods run: r²SCAN) used 23 vCPU-minutes.", "Of these, the runs added for the analysis of the Fermi level (methods run: r²SCAN) used 16 vCPU-minutes.", "A calculation may also rest on runs that weren't added for it."]}}